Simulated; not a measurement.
{"material": "amorphous Hf₆₆Ta₂₁Si₁₃ oxide", "family": "amorphous high-κ oxides", "design": {"base": "Hf", "second": "Si", "second_percent": 13, "third": "Ta", "third_percent": 21, "fourth": null, "fourth_percent": 0, "nitrogen": 0}, "nominal_atomic_percent": {"Hf": 21.26, "O": 67.79, "Si": 4.19, "Ta": 6.76}, "method": "One cell of this glass, which learned potentials quenched from the melt and DFT then relaxed. One cell's values scatter about the glass's. Springs kept the hot anions from pairing. So fast a quench leaves more disorder than a real glass has, and the composition may really crystallise or unmix. VASP then calculated the cells in r²SCAN+rVV10 at one k-point, without spin. A cell counts as relaxed if no force is over 0.15 eV/Å. A learned potential proposes how the ions follow a strain or a field, and directions in which it slides are pinned. That can leave one cell's modulus a fifth too high. The moduli are Voigt's averages, an upper bound. Neighbours are counted within 1.32 times the cation's usual distance to its three nearest anions, and their means are over the cations. The mean bond length averages each kind of bond's median. The formation energy is from the elements' crystals and molecules, whose runs had their own cutoff and k-meshes, with no correction. The electrons' responses are plain r²SCAN's. The spectrum is of independent electrons on a finer mesh, with the empty bands raised by HSE06's shift. Tauc's line is fitted where α is 30,000 to 200,000 per cm, and no gap is given where it ends well below the cells' lowest transitions. The index is at 633 nm, from ε∞ in a finite field, with that spectrum's dispersion.", "check_against_measurements": {"summary": "Against measurements on dense films and bulk glasses of oxides and oxynitrides, this method's mean error, and its root-mean-square error in a change, were: density 1% low and 5% (45 cases); Young's modulus 18% low and 21% (29 cases); index 1% high and 3% (34 cases); dielectric constant κ 3% low and 37% (76 cases); Tauc gap 13% low and 23% (31 cases, and 1 with no value). Over amorphous materials of all sorts, they were 1% high and 2% for 50 bond lengths, and 1% high and 13% for 53 coordination numbers. No formation energy or thermal conductivity was compared.", "properties": {"density": {"bar": "met", "least_change_taken_as_resolved": "12%"}, "Young's modulus": {"bar": "missed, with an error in a change of 21% (23% among films), against a bar of 11% and 64% for predicting no change", "least_change_taken_as_resolved": "26%"}, "refractive index": {"bar": "missed, with an error in a change of 4.1% among films, against a bar of 3.5% and 19% for predicting no change", "least_change_taken_as_resolved": "7%"}, "dielectric constant κ": {"bar": "missed, with an error in a change of 37% (45% among films), against a bar of 15% and 90% for predicting no change", "least_change_taken_as_resolved": "57%"}, "Tauc gap": {"bar": "missed, with an error in a change of 23%, against a bar of 9% and 39% for predicting no change", "least_change_taken_as_resolved": "26%"}, "mean bond length": {"bar": "missed, with an error in a change of 2.7% among films, against a bar of 2% and 22% for predicting no change", "least_change_taken_as_resolved": "4%"}, "mean coordination number": {"bar": "missed, with an error in a change of 13% (15% among films), against a bar of 10% and 69% for predicting no change", "least_change_taken_as_resolved": "17%"}}}, "atoms_in_the_cell": {"Hf": 21, "O": 70, "Si": 4, "Ta": 8}, "density_g_per_cm3": 7.597, "youngs_modulus_gpa": 109.477, "mean_coordination": 5.727, "mean_bond_length_angstrom": 2.011, "formation_energy_ev_per_atom": -3.414, "bulk_modulus_gpa": 92.748, "shear_modulus_gpa": 42.001, "failures": [], "structure_from_the_learned_potential": {"cubic_cell_side_angstrom": 11.246, "positions_angstrom": {"Hf": [[8.351, 4.004, 0.11], [5.267, 2.745, 9.212], [8.531, 9.803, 1.589], [8.634, 8.024, 4.488], [1.379, 1.701, 9.127], [11.082, 10.123, 8.245], [3.342, 7.234, 6.625], [4.73, 5.118, 4.747], [10.753, 0.126, 3.5], [10.715, 1.878, 6.134], [6.106, 5.731, 7.819], [6.385, 7.323, 11.02], [7.396, 1.155, 11.064], [8.317, 4.287, 5.577], [3.987, 7.344, 2.59], [5.741, 9.413, 6.615], [5.697, 1.315, 5.679], [2.626, 10.675, 6.878], [11.149, 3.451, 2.856], [10.673, 0.703, 0.238], [3.454, 1.549, 0.39]], "O": [[5.489, 10.567, 4.913], [9.122, 1.674, 7.364], [0.345, 4.856, 4.201], [8.328, 6.838, 2.975], [10.788, 7.358, 1.265], [3.577, 3.551, 0.795], [4.138, 5.37, 6.632], [5.043, 4.638, 9.019], [1.058, 6.323, 10.234], [4.457, 10.382, 8.08], [10.804, 10.184, 1.479], [1.073, 10.089, 3.614], [9.362, 2.214, 11.107], [7.159, 3.19, 10.079], [3.45, 0.803, 5.537], [5.828, 6.141, 3.246], [2.614, 7.88, 8.475], [9.773, 5.173, 10.25], [3.288, 2.185, 9.537], [6.509, 5.131, 5.805], [2.323, 8.637, 10.782], [9.147, 10.325, 7.884], [8.731, 0.583, 2.871], [3.689, 9.162, 6.057], [7.349, 8.506, 5.866], [7.48, 2.652, 1.487], [9.694, 9.409, 3.403], [4.773, 6.941, 0.867], [7.205, 9.293, 3.234], [1.554, 6.504, 6.118], [10.367, 4.017, 6.345], [7.339, 0.697, 9.15], [0.147, 3.336, 8.771], [3.977, 6.999, 4.659], [3.752, 10.866, 11.149], [1.985, 3.198, 2.823], [7.866, 8.32, 0.57], [5.289, 8.753, 10.119], [4.178, 3.085, 4.531], [4.435, 9.336, 2.566], [2.075, 10.811, 8.855], [1.062, 1.206, 7.141], [10.753, 6.141, 7.65], [7.043, 6.441, 9.413], [11.036, 1.601, 2.073], [6.695, 10.964, 1.312], [0.935, 9.719, 6.663], [10.053, 4.469, 1.471], [7.312, 2.486, 5.239], [1.409, 1.46, 11.19], [7.252, 5.489, 1.021], [1.98, 7.745, 2.469], [5.306, 7.566, 7.418], [10.99, 0.467, 9.509], [10.111, 0.236, 5.332], [3.469, 0.982, 2.499], [5.381, 1.644, 11.006], [9.125, 6.187, 5.428], [9.621, 2.836, 4.147], [6.951, 0.03, 6.745], [8.876, 10.97, 11.239], [10.957, 7.556, 4.345], [7.666, 4.319, 3.461], [1.296, 4.947, 1.311], [3.448, 5.291, 2.888], [0.91, 1.685, 4.436], [6.105, 1.241, 3.48], [8.227, 4.592, 7.674], [0.091, 8.525, 9.314], [5.33, 2.254, 7.324]], "Si": [[8.189, 0.386, 7.804], [1.494, 7.803, 9.667], [2.723, 4.321, 1.868], [7.256, 5.7, 2.645]], "Ta": [[3.7, 9.651, 9.814], [11.131, 5.817, 0.384], [2.845, 1.816, 4.018], [7.795, 2.162, 3.279], [5.801, 10.473, 2.988], [0.375, 8.585, 2.779], [11.143, 6.008, 5.566], [10.056, 4.621, 8.319]]}}, "structure_relaxed_by_dft": {"cubic_cell_side_angstrom": 11.2, "positions_angstrom": {"Hf": [[8.309, 4.003, 0.116], [5.267, 2.71, 9.175], [8.512, 9.734, 1.57], [8.61, 8.011, 4.482], [1.38, 1.7, 9.087], [11.026, 10.07, 8.241], [3.333, 7.195, 6.6], [4.702, 5.091, 4.717], [10.709, 0.145, 3.506], [10.694, 1.904, 6.139], [6.083, 5.683, 7.772], [6.338, 7.243, 10.956], [7.382, 1.141, 11.037], [8.268, 4.273, 5.543], [3.973, 7.302, 2.562], [5.712, 9.382, 6.604], [5.651, 1.315, 5.632], [2.591, 10.62, 6.851], [11.132, 3.465, 2.836], [10.644, 0.707, 0.248], [3.456, 1.522, 0.392]], "O": [[5.466, 10.511, 4.883], [9.077, 1.704, 7.349], [0.405, 4.815, 4.213], [8.323, 6.828, 2.954], [10.729, 7.37, 1.261], [3.578, 3.544, 0.737], [4.11, 5.318, 6.601], [5.016, 4.605, 8.992], [1.067, 6.26, 10.192], [4.415, 10.36, 8.049], [10.793, 10.146, 1.473], [1.103, 10.087, 3.609], [9.334, 2.216, 11.092], [7.144, 3.18, 10.027], [3.44, 0.79, 5.519], [5.804, 6.181, 3.236], [2.61, 7.882, 8.466], [9.726, 5.158, 10.213], [3.303, 2.125, 9.485], [6.48, 5.149, 5.75], [2.313, 8.58, 10.784], [9.087, 10.296, 7.878], [8.714, 0.586, 2.825], [3.673, 9.121, 6.03], [7.321, 8.48, 5.855], [7.43, 2.655, 1.471], [9.681, 9.393, 3.4], [4.707, 6.851, 0.826], [7.205, 9.257, 3.234], [1.529, 6.462, 6.18], [10.307, 4.019, 6.31], [7.268, 0.721, 9.109], [0.141, 3.309, 8.687], [3.921, 6.961, 4.642], [3.741, 10.801, 11.11], [2.01, 3.148, 2.772], [7.795, 8.273, 0.553], [5.272, 8.694, 10.051], [4.181, 3.045, 4.497], [4.439, 9.268, 2.522], [2.023, 10.74, 8.828], [1.097, 1.184, 7.103], [10.635, 6.134, 7.622], [7.047, 6.388, 9.356], [11.011, 1.611, 2.076], [6.691, 10.908, 1.295], [0.896, 9.653, 6.642], [9.986, 4.485, 1.487], [7.271, 2.484, 5.203], [1.41, 1.469, 11.147], [7.202, 5.484, 1.012], [1.967, 7.685, 2.459], [5.282, 7.522, 7.392], [10.935, 0.493, 9.462], [10.052, 0.275, 5.33], [3.497, 0.938, 2.485], [5.376, 1.627, 10.984], [9.079, 6.17, 5.396], [9.572, 2.846, 4.115], [6.913, 0.046, 6.709], [8.862, 10.914, 11.184], [10.926, 7.54, 4.346], [7.605, 4.316, 3.439], [1.273, 4.908, 1.327], [3.453, 5.241, 2.873], [0.896, 1.729, 4.439], [6.093, 1.227, 3.45], [8.147, 4.551, 7.63], [0.075, 8.481, 9.33], [5.348, 2.292, 7.266]], "Si": [[8.141, 0.411, 7.774], [1.484, 7.755, 9.659], [2.729, 4.295, 1.827], [7.224, 5.711, 2.634]], "Ta": [[3.674, 9.583, 9.768], [11.066, 5.811, 0.398], [2.831, 1.79, 3.99], [7.775, 2.165, 3.257], [5.784, 10.426, 2.963], [0.392, 8.578, 2.773], [11.089, 5.982, 5.556], [9.972, 4.594, 8.295]]}}, "run_times": ["melt and quench on the learned potential PET-MAD-S 1.6 (with VASP's single points, to correct its pressure), 6 runs (96 to 103 atoms): 4,534 to 7,980 s each on 4 vCPUs (AMD EPYC).", "r²SCAN+rVV10 relaxation in VASP, 6 runs (96 to 103 atoms): 300 to 1,024 s each on 16 vCPUs (AMD EPYC, Intel Xeon).", "r²SCAN response to a field in VASP, 4 runs (96 to 103 atoms): 940 to 1,928 s each on 16 vCPUs (AMD EPYC, Intel Xeon).", "r²SCAN+rVV10 force constants in VASP, 4 runs (96 to 103 atoms): 674 to 1,327 s each on 16 vCPUs (AMD EPYC).", "r²SCAN+rVV10 elastic constants in VASP, 5 runs (96 to 103 atoms): 834 to 1,449 s each on 16 vCPUs (AMD EPYC).", "HSE06 levels in VASP, 4 runs (96 to 103 atoms): 261 to 306 s each on 16 vCPUs (AMD EPYC).", "r²SCAN optical spectrum in VASP, 4 runs (96 to 103 atoms): 437 to 767 s each on 16 vCPUs (AMD EPYC, Intel Xeon).", "r²SCAN response to a field in VASP (again, by damped steps, as the Born charges had missed their sum rule) (99 atoms): 1,684 s on 16 vCPUs (Intel Xeon).", "r²SCAN+rVV10 elastic constants in VASP, with no result: 1,272 s on 16 vCPUs (AMD EPYC)."]}